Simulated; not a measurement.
{"material": "A free film of polar orthorhombic (Pmn2₁) HfO2 with (110) faces, 5 layers of cations thick, at its crystal's own lattice, with 4 × (H2O taken up) on each face of the cell", "series": ["A free film of HfO2 with faces that come from the fluorite cube's {111}, 5 layers of cations thick, at its crystal's own lattice, with 4 × (H2O taken up) on each face of the cell. What changes is the phase and its face.", "A free film of polar orthorhombic (Pmn2₁) HfO2 with (110) faces, 5 layers of cations thick, at its crystal's own lattice, with both faces ended alike. What changes is the ending.", "A free film of polar orthorhombic (Pmn2₁) HfO2 with (110) faces, 5 layers of cations thick, at its crystal's own lattice, with n × (H2O taken up) on each face of the cell. What changes is the number n."], "method": "Plane-wave PAW DFT in VASP 6.6.1, with static nuclei and a 600 eV cutoff, on a neutral periodic film of Hf20O48H16 with 14 Å of vacuum and a dipole correction. It was cut from the crystal's r²SCAN+rVV10 structure (indexed on a cell of 3.406, 5.131 and 3.787 Å at 90.0°, 90.0° and 90.0°), with a face of 7.230 × 7.230 Å at 63.2°. Energies are on a 1×2 k-mesh that is shifted off Γ. Levels are on a 2×2 one with Γ, which can miss a band's edge, and so are HSE06's energies, as differences from r²SCAN+rVV10's. One-shot HSE06 is HSE06's energy and levels on r²SCAN+rVV10's orbitals, without self-consistency. There is no vibrational energy, substrate or electrode. The learned potential PET-MAD, with an electrostatic term of ours, relaxed 771 arrangements of a face on 1 cut of the crystal, with the inside held, and then 47 whole films. With its steps, r²SCAN+rVV10 relaxed 3 structures, and this is the lowest that keeps the phase. The others ended +0.13 and +0.19 eV from it. No larger cell was searched, and no other phase unless the film fell into it. Every atom was free, with no symmetry. The other functionals' values are single points on that structure and on its crystal's. By our own marks, a film keeps its phase if at most a twentieth of its middle layers' bonds break, as few are new, and as vectors they lie within 0.35 Å of the crystal's on average. A bond that moves by over 1.2 Å counts as broken.", "known_errors": ["r²SCAN+rVV10's adsorption energies of water, with no vibrations, against 10 heats measured on oxides' powders: 39% off on average (our mark is 25%), and 10 are too large in size; the changes between them are 59% off (mark 50%), and 26 of 33 go the right way. This missed our marks.", "r²SCAN+rVV10's adsorption energies of water and ammonia, with no vibrations, against 6 from thermal desorption off single faces of TiO2 and MgO: 24% off on average (our mark is 25%), and 5 are too large in size; the changes between them are 40% off (mark 50%), and 6 of 6 go the right way. This met our marks.", "r²SCAN+rVV10's surface energies with water, against 7 measured on powders: 62% off on average (our mark is 25%), and 0 are too large in size; the changes between them are 92% off (mark 50%), and 13 of 17 go the right way. This missed our marks.", "The crystals' ionisation energies in HSE06, one-shot or self-consistent, against 9 from photoemission on oxides and GaN: 7% off on average (our mark is 10%), and 3 are too large in size; the changes between them are 71% off (mark 50%), and 24 of 27 go the right way. This missed our marks.", "A search with twice the effort, from another seed, found a lower form, by over 0.02 J/m², in 3 of 34 films with an ending or moved ions that keep their phase. The largest gain was 0.09 J/m², or 8% of their mean surface energy.", "The records give the forms so found, but a film with no such start may have missed as much.", "With hydrogen on the faces, the levels depend on which of several nearly tied arrangements is lowest. In 33 of our first 94 watered films with several forms, those within 0.1 eV of each other differed by over 0.5 eV in the vacuum's step, and by up to 1.9 eV, or 30% of an ionisation energy.", "In PBEsol, Quantum ESPRESSO's energies for each area differ from VASP's by 1.1% on average, in 82 of our bare films.", "On average over the 348 of our bare HfO2 films that had both, one-shot HSE06 differs from self-consistent HSE06 by 0.3% in the energy for each area, +0.05 eV (+0.6%) in the ionisation energy and +0.13 eV (+2.5%) in the gap.", "Another code, our DFT code, with its own PAW files, puts the polar, antipolar and tetragonal crystals' r²SCAN+rVV10 energies over the monoclinic's within 2.1 meV per cation of VASP's, and within 3.5%."], "thickness_at_the_crystal's_density_nm": 1.42, "r²SCAN+rVV10_phase": "Of the 56 bonds that its middle has as cut, it has broken 0, and it has made 0 new. As vectors they lie 0.02 Å from the crystal's. The coordination there is 6.7. So it keeps its phase.", "energies": {"about": "The film's energy over that of its crystal and the gases, for the area of its two faces, so it's their mean. The cell takes up 8 H2O, as free molecules at 0 K.", "surface_energy_J_per_m2": {"r²SCAN+rVV10": -0.352, "r²SCAN": -0.386, "PBEsol": -0.452, "LDA": -0.786, "one-shot HSE06": -0.268}, "the_compound's_usual_phase": "monoclinic (P2₁/c)", "the_film's_energy_over_that_phase's_crystal_and_the_gases_meV_per_cation": {"r²SCAN+rVV10": 7.4, "r²SCAN": 12.6, "PBEsol": -16.6, "LDA": -127.8, "one-shot HSE06": 58.1}, "its_own_crystal's_part_of_that_meV_per_cation": {"r²SCAN+rVV10": 109.9, "r²SCAN": 125.0, "PBEsol": 115.1, "LDA": 101.0, "one-shot HSE06": 136.2}, "coverage": "8.57 × (H2O taken up) per nm²", "energy_of_the_change_from_the_bare_film_eV": {"for": "each (H2O taken up)", "r²SCAN+rVV10": -1.464, "r²SCAN": -1.31, "PBEsol": -1.302, "LDA": -1.721, "one-shot HSE06": -1.135, "methods_agree_on_the_sign": "yes"}}, "r²SCAN+rVV10_stress": {"about": "The film's stress beyond its crystal's, as the mean of its two faces. It's positive where a face would shrink, and x is along the cell's first axis.", "surface_stress_N_per_m": {"xx": -0.22, "yy": -0.57, "xy": 0.33}}, "r²SCAN+rVV10_polarisation": {"cations'_mean_shift_against_the_anions_along_x_y_and_the_normal_A": {"in_the_crystal": [0.164, -0.267, 0.0], "in_the_film's_middle": [0.162, -0.264, 0.0]}, "about_that_shift": "The film's is the crystal's, plus the mean change in each middle cation's offset from the centre of the 8 anions that are its nearest in the unstrained crystal. ", "that_shift_in_the_middle_along_the_crystal's_as_percent_of_it": 99}, "levels_eV": {"the_top's_vacuum_over_the_bottom's": {"r²SCAN+rVV10": -0.01, "r²SCAN": -0.01, "PBEsol": -0.01, "LDA": -0.01}, "about_the_edges": "Against the vacuum beside each face. The film's own edges are its last filled and first empty levels, wherever in the film they lie. The crystal's edges are those of the bulk, placed by the mean potential at the middle layers' cations, so they leave out surface states and confinement.", "the_film's_own_edges": {"r²SCAN+rVV10": {"top": {"ionisation_energy": 5.9, "electron_affinity": 1.48}, "bottom": {"ionisation_energy": 5.91, "electron_affinity": 1.48}, "gap": 4.43}, "one-shot HSE06": {"top": {"ionisation_energy": 6.66, "electron_affinity": 0.99}, "bottom": {"ionisation_energy": 6.67, "electron_affinity": 1.0}, "gap": 5.67}}, "the_crystal's_edges": {"r²SCAN+rVV10": {"top": {"ionisation_energy": 5.84, "electron_affinity": 1.57}, "bottom": {"ionisation_energy": 5.85, "electron_affinity": 1.58}, "gap": 4.27}, "one-shot HSE06": {"top": {"ionisation_energy": 6.59, "electron_affinity": 1.08}, "bottom": {"ionisation_energy": 6.6, "electron_affinity": 1.09}, "gap": 5.51}}, "change_in_the_crystal's_ionisation_energy_from_the_bare_film_as_the_faces'_mean": {"r²SCAN+rVV10": -1.34, "one-shot HSE06": -1.34, "methods_agree_on_the_sign": "yes"}}, "r²SCAN+rVV10_structure": {"about": "Coordinations are Hoppe's effective ones, with their weighted bond lengths. An anion's charge is Bader's, with its hydrogens'. A face's anions are those down to 1.2 Å under its outer layer of cations.", "space_group_within_0.05_A": "P2_1", "its_cut_leaves_two_like_faces": true, "the_crystal": {"coordination": 6.7, "bond_A": 2.128, "bader_charge_e": 2.66, "anions": ["4 O on 3 cations at 2.09 Å, -1.32 e", "4 O on 4 cations at 2.19 Å, -1.34 e"]}, "layers_of_cations_from_the_top": {"coordination": [6.6, 6.7, 6.7, 6.7, 6.6], "bond_A": [2.124, 2.129, 2.127, 2.129, 2.124], "bader_charge_e": [2.67, 2.66, 2.66, 2.66, 2.67]}, "spacings_between_them_A": [2.822, 2.841, 2.841, 2.822], "their_changes_from_the_crystal's_percent": [-0.6, 0.1, 0.1, -0.6], "each_face's_anions_and_any_foreign_ones_inside": {"top": ["4 O on 3 cations at 2.10 Å, -1.31 e", "2 O on 4 cations at 2.18 Å, -1.33 e", "2 OH on 1 cation at 2.15 Å, -0.70 e", "2 OH on 2 cations at 2.16 Å, -0.70 e", "2 OH2 on 1 cation at 2.31 Å, +0.00 e"], "bottom": ["4 O on 3 cations at 2.10 Å, -1.31 e", "2 O on 4 cations at 2.18 Å, -1.33 e", "2 OH on 1 cation at 2.15 Å, -0.70 e", "2 OH on 2 cations at 2.16 Å, -0.70 e", "2 OH2 on 1 cation at 2.31 Å, +0.00 e"]}, "cell_A": [[7.23, 0.0, 0.0], [3.262, 6.452, 0.0], [0.0, 0.0, 30.5]], "fractional_positions": {"H": "0.2365 0.7703 0.7706; 0.7364 0.2704 0.7706; 0.1055 0.3340 0.7669; 0.6055 0.8340 0.7669; 0.7280 0.5888 0.7617; 0.2280 0.0888 0.7617; 0.9656 0.9572 0.7373; 0.4655 0.4573 0.7373; 0.5112 0.0028 0.2627; 0.0111 0.5028 0.2627; 0.8795 0.2404 0.2383; 0.3795 0.7404 0.2383; 0.1343 0.8628 0.2331; 0.6344 0.3628 0.2331; 0.1980 0.2319 0.2294; 0.6980 0.7319 0.2294", "O": "0.7394 0.7228 0.7595; 0.2394 0.2228 0.7595; 0.2166 0.8826 0.7512; 0.7166 0.3826 0.7512; 0.8407 0.0078 0.7186; 0.3407 0.5078 0.7186; 0.4717 0.9660 0.6974; 0.9717 0.4660 0.6974; 0.1100 0.0969 0.6679; 0.6100 0.5969 0.6679; 0.5822 0.2235 0.6574; 0.0822 0.7235 0.6574; 0.7135 0.8403 0.6220; 0.2135 0.3403 0.6220; 0.8274 0.3112 0.6111; 0.3274 0.8112 0.6111; 0.4622 0.4476 0.5750; 0.9622 0.9477 0.5750; 0.9314 0.5632 0.5634; 0.4314 0.0632 0.5634; 0.0572 0.1905 0.5294; 0.5572 0.6905 0.5294; 0.6744 0.1581 0.5184; 0.1744 0.6581 0.5184; 0.8103 0.7940 0.4816; 0.3103 0.2940 0.4816; 0.7779 0.4112 0.4706; 0.2779 0.9112 0.4706; 0.4051 0.5371 0.4366; 0.9051 0.0371 0.4366; 0.0207 0.5063 0.4250; 0.5207 0.0063 0.4250; 0.6572 0.6410 0.3889; 0.1572 0.1410 0.3889; 0.6281 0.2549 0.3780; 0.1281 0.7549 0.3780; 0.7449 0.8862 0.3426; 0.2449 0.3862 0.3426; 0.3714 0.8584 0.3321; 0.8714 0.3584 0.3321; 0.0024 0.9967 0.3026; 0.5024 0.4967 0.3026; 0.9606 0.6277 0.2813; 0.4606 0.1277 0.2813; 0.0857 0.2519 0.2488; 0.5857 0.7519 0.2488; 0.7456 0.2289 0.2405; 0.2456 0.7289 0.2405", "Hf": "0.7922 0.7736 0.6866; 0.2922 0.2736 0.6866; 0.3092 0.7884 0.6847; 0.8092 0.2884 0.6847; 0.1438 0.1205 0.5937; 0.6438 0.6205 0.5937; 0.6508 0.1318 0.5926; 0.1508 0.6318 0.5926; 0.4908 0.4676 0.5012; 0.9908 0.9676 0.5012; 0.0008 0.4776 0.4988; 0.5008 0.9776 0.4988; 0.8366 0.8176 0.4074; 0.3366 0.3176 0.4074; 0.3479 0.8246 0.4063; 0.8479 0.3246 0.4063; 0.1801 0.1592 0.3153; 0.6800 0.6592 0.3153; 0.6947 0.1763 0.3134; 0.1947 0.6763 0.3134"}}, "run_times": ["a crystal's r²SCAN+rVV10 relaxation in VASP, with steps from PET-MAD (12 atoms): 437 s on 8 vCPUs (AMD EPYC).", "a search of the faces with the learned potential PET-MAD, 5 runs (60 to 84 atoms): 165 to 788 s each on 16 vCPUs (AMD EPYC, Intel Xeon).", "a film's r²SCAN+rVV10 relaxation in VASP, with steps from PET-MAD, 6 runs (60 to 84 atoms): 568 to 2,052 s each on 16 vCPUs (AMD EPYC).", "relaxations with the learned potential PET-MAD, 2 runs (60 to 84 atoms): 41 to 43 s each on 8 vCPUs (AMD EPYC, Intel Xeon).", "a film's single points in VASP, in r²SCAN+rVV10, r²SCAN, PBEsol and the LDA, with Bader's charges by critic2, 2 runs (60 to 84 atoms): 780 to 2,487 s each on 16 vCPUs (Intel Xeon).", "a film's one-shot HSE06 single point in VASP, after one in r²SCAN+rVV10 (84 atoms): 1,238 s on 32 vCPUs (AMD EPYC).", "a crystal's single points in VASP, in r²SCAN+rVV10, r²SCAN, PBEsol and the LDA, with Bader's charges by critic2, 2 runs (12 atoms): 237 to 302 s each on 8 vCPUs (AMD EPYC).", "a crystal's one-shot HSE06 single point in VASP, after one in r²SCAN+rVV10, 3 runs (12 atoms): 135 to 234 s each on 8 vCPUs (AMD EPYC).", "a crystal's r²SCAN+rVV10 relaxation in VASP, with steps from PET-MAD (12 atoms): 473 s on 16 vCPUs (AMD EPYC).", "a crystal's single points in VASP, in r²SCAN+rVV10, r²SCAN, PBEsol and the LDA, with Bader's charges by critic2 (12 atoms): 176 s on 16 vCPUs (AMD EPYC).", "a film's one-shot HSE06 single point in VASP, after one in r²SCAN+rVV10 (60 atoms): 1,463 s on 16 vCPUs (AMD EPYC).", "a molecule's r²SCAN+rVV10 relaxation in VASP, and its single points in the other functionals (3 atoms): 457 s on 16 vCPUs (AMD EPYC)."]}